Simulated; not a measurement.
{"formula": "Gd3ScO6", "space_group": "Cmc2_1", "property": "lattice thermal conductivity", "of": {"temperature_K": 300}, "method": {"name": "the phonons' Boltzmann equation with three-phonon, four-phonon and isotope scattering but none by spins, and wave-like tunnelling between branches, on forces from r²SCAN", "program": "The DFT code, phono3py 4.13 and FourPhonon 1.3, with our own scripts for the force constants", "known_error": "In our test of r²SCAN near 300 K on 44 crystals that are bonded in three dimensions, it lay typically 13% above single crystals' measured values and 50% above polycrystals', and one in ten was off by a factor of 2. None of those was a metal or a magnet, or held hydrogen."}, "notes": ["The crystal is taken as perfectly ordered, and any mixing of its elements on one kind of site, as in a solid solution, would usually lower the conductivity, and greatly if their masses differ widely.", "The conductivity is a mean over directions, for the perfect lattice as it is at 0 K, whether or not that survives to this temperature.", "The force constants were fitted to the forces in 70 randomly displaced supercells, with Born charges found by perturbation theory with PBEsol, on the crystal as relaxed in that.", "The forces are those of the antiferromagnetic state that was calculated, at 0 K. Heat that the spins carry is left out, and so is their scattering of phonons. That scattering would lower the lattice's part, above all where the spins are disordered. In our test at 300 K, MnF₂, MnO and MnTe, and NiO and Fe₂O₃ with a U, came out at 0.7 to 1.4 times their measured conductivities, but Cr₂O₃ at 3.4 times.", "The strongest bonds set the cubic forces' share, which says little of a loosely held atom.", "The carriers' medians are weighted by the heat that each mode carries, and that of the free path needn't be the product of the other two. These medians follow whichever modes still carry the heat, so more scattering can raise them.", "Branches are counted from the lowest at each wavevector.", "The phonons' mesh has 450 wavevectors, and a listed mode's share of the heat is that of all its equivalent wavevectors together. The modes nearest Γ also stand for the longer waves that the mesh misses, so their shares, and those of the lowest frequencies, depend on the mesh.", "Tunnelling between branches is in the conductivity, and is left out of the shares of the heat and of the medians.", "An element's sites are numbered in the order in which the structure lists them.", "The heat capacity and the diffusivity too are the vibrations' alone.", "Wavevectors q are in the reciprocal axes of the conventional cell. After ≡ comes the shortest equivalent one.", "The remaining notes are on the crystal's structure and ground state.", "The gap in r²SCAN is typically 20 to 30% too narrow, by our tests.", "r²SCAN can choose the wrong magnetic order, or give one to a crystal that really has none."], "caution": "The crystal's structure or ground state is in some doubt; see the notes after the results.", "values": {"conductivity_W_per_m_K": 4.0, "conductivity_by_axis_W_per_m_K": {"a": 3.5, "b": 3.4, "c": 5.0}, "isotopically_pure_conductivity_W_per_m_K": 4.0, "conductivity_in_100_nm_grains_W_per_m_K": 2.5, "conductivity_by_axis_within_one_100_nm_grain_W_per_m_K": {"a": 2.3, "b": 2.1, "c": 3.1}, "frequency_below_which_heat_is_carried_in_100_nm_grains_cm-1": {"50%": 60, "90%": 247}, "percent_of_heat_by_the_lowest_three_branches_in_100_nm_grains": 64, "lattice_thermal_diffusivity_mm2_per_s": 1.7, "isochoric_heat_capacity_MJ_per_m3_K": 2.4, "heat_carriers": {"median_free_path_nm": 55, "median_speed_km_per_s": 2.7, "median_lifetime_ps": 17, "percent_of_heat_capacity_that_carries_half_the_heat": 0.35}, "frequency_below_which_heat_is_carried_cm-1": {"50%": 46, "90%": 147}, "percent_of_heat_by_frequency_cm-1": {"0 to 50": 58, "50 to 100": 26, "100 to 150": 6, "150 to 200": 2, "200 to 250": 2, "250 to 300": 1, "300 to 350": 1, "over 350": 4}, "percent_of_heat_by_branch": {"1": 17, "2": 35, "3": 26, "4": 4, "5": 1, "6": 1, "7 to 60": 16}, "modes_that_carry_the_most_heat": [{"branch": 3, "at": "q = (0, 0, 1/9)", "equivalent_wavevectors": 2, "frequency_cm-1": 43, "speed_km_per_s": 6.3, "lifetime_ps": 46, "percent_of_heat": 6.1}, {"branch": 2, "at": "q = (0, 1/5, 1/9)", "equivalent_wavevectors": 4, "frequency_cm-1": 33, "speed_km_per_s": 3.6, "lifetime_ps": 79, "percent_of_heat": 5.7}, {"branch": 3, "at": "q = (0, 1/5, 0)", "equivalent_wavevectors": 2, "frequency_cm-1": 35, "speed_km_per_s": 5.8, "lifetime_ps": 44, "percent_of_heat": 4.2}, {"branch": 3, "at": "q = (1/5, 0, 0)", "equivalent_wavevectors": 2, "frequency_cm-1": 40, "speed_km_per_s": 5.4, "lifetime_ps": 35, "percent_of_heat": 3.9}, {"branch": 2, "at": "q = (1/5, 0, 1/9)", "equivalent_wavevectors": 4, "frequency_cm-1": 34, "speed_km_per_s": 3.2, "lifetime_ps": 48, "percent_of_heat": 3.0}, {"branch": 3, "at": "q = (1/5, 0, 1/9)", "equivalent_wavevectors": 4, "frequency_cm-1": 54, "speed_km_per_s": 5.2, "lifetime_ps": 18, "percent_of_heat": 2.9}, {"branch": 2, "at": "q = (1/5, 1/5, 0)", "equivalent_wavevectors": 4, "frequency_cm-1": 29, "speed_km_per_s": 3.0, "lifetime_ps": 52, "percent_of_heat": 2.8}, {"branch": 3, "at": "q = (0, 1/5, 1/9)", "equivalent_wavevectors": 4, "frequency_cm-1": 49, "speed_km_per_s": 5.4, "lifetime_ps": 17, "percent_of_heat": 2.7}], "heat_capacity_weighted_anharmonic_linewidth_percent_of_frequency": 2.5, "cubic_forces_at_classical_thermal_displacements_percent_of_harmonic": 15, "four_phonon_percent_of_heat_carrying_phonons_scattering": 7, "tunnelling_percent_of_conductivity": 10}, "structure": {"cell": {"a": 9.063, "b": 11.091, "c": 5.597}, "sites": [["Gd", "4a", 0, 0.1033, 0], ["Gd", "8b", 0.1993, 0.3877, 0.0514], ["Sc", "4a", 0, 0.3392, 0.5671], ["O", "4a", 0, 0.2777, 0.2264], ["O", "4a", 0, 0.4827, 0.8234], ["O", "8b", 0.1548, 0.25, 0.7412], ["O", "8b", 0.1599, 0.0135, 0.2743]], "relaxed_in": "r²SCAN", "starting_structure": "a calculated one from the Open Quantum Materials Database"}, "ground_state": {"method": "r²SCAN", "program": "dft", "energy_above_hull_meV_per_atom": 58, "magnetic_order": "antiferromagnetic", "kind_of_order_is_decided_in_this_method": false}, "notes_on_the_results": {"notes": ["The conductivity would be 7% higher without four-phonon scattering, and 1% lower in the relaxation-time approximation.", "Our own correction for the longest sound waves, which phono3py's mesh samples poorly, gives 16% of the conductivity.", "The grains' walls are taken to scatter every phonon. The conductivity in grains includes 0.40 W/(m K) of tunnelling, which was calculated again with the walls' scattering added to the modes' widths. The values by axis within one grain include tunnelling.", "Tunnelling isn't calculated again for the mean values without four-phonon scattering and with one isotope of each element, but is held at 0.40 W/(m K).", "By the fitted force constants, the lowest optical mode at Γ is 75 cm⁻¹, with 84% of its kinetic energy on Gd (75% on Gd2); and the lowest mode of the waves that double the cell, at the zone-boundary point q = (1, 0, 0) ≡ (0, 1, 0), is 52 cm⁻¹, with 81% of its kinetic energy on Gd (80% on Gd2) and 16% on O. A mode can be low because its atoms are heavy, so these shares needn't show which atom is held most loosely.", "A separate calculation of its harmonic spectrum, by frozen waves, found no imaginary mode at its own wavevectors.", "The remaining notes are on the crystal's structure and ground state.", "The crystal lies 58 meV per atom above another structure of this formula, one built by analogy with a form of Ho₃ScO₆, in space group R-3.", "The magnetic order is undecided, since the lowest states are too close to rank with confidence.", "The gap depends on the order: in r²SCAN and on the same k-points, another state, with a net moment of 7.0 μB per formula unit, has a gap that is 0.08 eV narrower."]}, "run_times": {"this_property": ["Drawing of randomly displaced supercells: 3 s on 4 vCPUs (Intel Xeon).", "r²SCAN single point, 15 runs (spin-polarised): from 34 s (60 atoms, 4 k-points) to 3.9 min (100 atoms, 4 k-points) on 4 vCPUs, summing to 23 min.", "r²SCAN single point, 54 runs (spin-polarised): from 14 s (60 atoms, 4 k-points) to 3.1 min (80 atoms, 2×2×2 k-mesh) on 16 vCPUs, summing to 43 min.", "r²SCAN single point, 5 runs (100 atoms, spin-polarised): from 4 s (4 k-points) to 5 s (6 k-points) on one H100 GPU, summing to 21 s.", "PBEsol single point (20 atoms, 36 k-points, spin-polarised): 18 s on 4 vCPUs (AMD EPYC 9R45).", "PBEsol single point (20 atoms, 180 k-points, spin-polarised): 25 s on 16 vCPUs (AMD EPYC).", "PBEsol relaxation (20 atoms, 36 k-points, spin-polarised, 6 steps): 40 s on 4 vCPUs (Intel Xeon 6975P-C).", "PBEsol single point with band energies, 2 runs (20 atoms, 180 k-points, spin-polarised): 37 s (bands at 25 k-points) and 57 s (bands at 91 k-points) on 16 vCPUs.", "PBEsol single point with band energies (20 atoms, 180 k-points, bands at 8 k-points, spin-polarised): 72 s on 4 vCPUs (AMD EPYC 9R45).", "PBEsol DFPT permittivity and Born charges with their ground state (20 atoms, 36 k-points, 96-point k-mesh for the field's response in a reduced basis, spin-polarised): 1.9 min on one H100 GPU.", "phono3py and FourPhonon, phonon Boltzmann transport with three-phonon scattering and randomly sampled four-phonon processes, after a fit of force constants to given forces (20 atoms, 450 three-phonon q-points): 7.8 min on 16 vCPUs (AMD EPYC).", "Together these used 16 vCPU-hours and 2.3 min of an H100."]}}